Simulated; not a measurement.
{"formula": "Ti4Ni15Pd", "space_group": "P4/mmm", "property": "electric field gradients and quadrupole couplings", "method": {"name": "r²SCAN", "program": "our DFT code", "known_error": "In our tests on 74 crystals, none a known magnet or with a U, 83 quadrupole couplings lay typically 10% from the measured ones, but small ones can be far off, and in four salts with nearly degenerate d orbitals Fe's Mössbauer splittings were mostly 1.6 to 3 times too large."}, "notes": ["The gradients are for atoms at rest. Vzz is the tensor's principal value of largest size. A coupling is the size of eQVzz/h, for the isotope's tabulated quadrupole moment Q (Stone, IAEA, INDC(NDS)-0833, 2021). A site's number counts its element's sites in the structure's order.", "The gradient at Pd is what is left of large parts that cancel. In our repeats of gradients over 0.3 × 10²¹ V/m² that passed our other checks, our DFT code's and VASP's sizes differed by over a quarter at 3 of 36 sites of Pd and 12 of 55 of Pt.", "The gradients are those of the magnetic state, whose order, uneven filling of the orbitals or slight distortion can give a site a gradient or an asymmetry that the structure's symmetry forbids. Where it makes a site's atoms differ, the largest is given. An NQR line leaves out the hyperfine field of that order, which would split it.", "The remaining notes are on the crystal's structure and ground state.", "r²SCAN can give a metal moments that are too large, or that the real one lacks, and can choose the wrong order."], "caution": "Some of these results are doubtful; see the notes after them.", "values": {"sites": {"Ti1": {"Vzz_1e21_V_per_m2": -0.07, "asymmetry": 0.0, "Vzz_axis": "along c", "isotope": "49Ti", "quadrupole_coupling_size_MHz": 0.417, "highest_NQR_line_MHz": 0.089}, "Ti2": {"Vzz_1e21_V_per_m2": -0.04}, "Ni1": {"Vzz_1e21_V_per_m2": 2.5, "asymmetry": 0.0, "isotope": "61Ni", "quadrupole_coupling_size_MHz": 9.79, "highest_NQR_line_MHz": 4.9}, "Ni2": {"Vzz_1e21_V_per_m2": -3.58, "asymmetry": 0.01, "isotope": "61Ni", "quadrupole_coupling_size_MHz": 14.0, "highest_NQR_line_MHz": 7.01}, "Ni3": {"Vzz_1e21_V_per_m2": -3.57, "asymmetry": 0.0, "isotope": "61Ni", "quadrupole_coupling_size_MHz": 14.0, "highest_NQR_line_MHz": 6.99}, "Ni4": {"Vzz_1e21_V_per_m2": -3.44, "asymmetry": 0.0, "isotope": "61Ni", "quadrupole_coupling_size_MHz": 13.5, "highest_NQR_line_MHz": 6.74}, "Ni5": {"Vzz_1e21_V_per_m2": 0.61, "asymmetry": 0.13, "isotope": "61Ni", "quadrupole_coupling_size_MHz": 2.37, "highest_NQR_line_MHz": 1.19}, "Ni6": {"Vzz_1e21_V_per_m2": -3.2, "asymmetry": 0.04, "isotope": "61Ni", "quadrupole_coupling_size_MHz": 12.5, "highest_NQR_line_MHz": 6.27}, "Pd": {"Vzz_1e21_V_per_m2": -1.73, "asymmetry": 0.0, "isotope": "105Pd", "quadrupole_coupling_size_MHz": 27.6, "highest_NQR_line_MHz": 8.27}}}, "structure": {"cell": {"a": 3.574, "c": 17.93}, "sites": [["Ti", "2g", 0, 0, 0.1996], ["Ti", "2g", 0, 0, 0.4002], ["Ni", "1c", 0.5, 0.5, 0], ["Ni", "2e", 0, 0.5, 0.5], ["Ni", "2h", 0.5, 0.5, 0.2027], ["Ni", "2h", 0.5, 0.5, 0.4009], ["Ni", "4i", 0, 0.5, 0.1033], ["Ni", "4i", 0, 0.5, 0.3017], ["Pd", "1a", 0, 0, 0]], "relaxed_in": "r²SCAN", "starting_structure": "a calculated one from the Alexandria database"}, "ground_state": {"method": "r²SCAN", "program": "our DFT code", "energy_above_hull_meV_per_atom": 44, "magnetic_order": "ferromagnetic", "kind_of_order_is_decided_in_this_method": false}, "notes_on_the_results": {"notes": ["The gradient at Ni1, Ni2, Ni3, Ni4, Ni5 and Ni6 is less sure than the known error says. In our repeats of gradients over 0.3 × 10²¹ V/m² that passed our other checks, our DFT code's and VASP's sizes differed by over a quarter at 17 of 48 sites of Ni and 12 of 44 of Ir, against 4% of all others.", "At Ni1, Ni2, Ni3, Ni4, Ni5, Ni6 and Pd, a coarser mesh of k-points may change the gradient by up to a quarter, or by 0.04 × 10²¹ V/m² where it is small.", "At Ti2 the asymmetry comes out as 0.00, with Vzz along c, and 49Ti's coupling and highest NQR line as 0.215 and 0.046 MHz. Only Vzz is given as a value, and it shows only that the gradient is near zero, since in a metal so small a one may be mostly the k-mesh's noise.", "The remaining notes are on the crystal's structure and ground state.", "The magnetic order is undecided, since the lowest states are too close to rank with confidence."]}, "run_times": {"this_property": ["Our DFT code, r²SCAN single point with electric field gradients, 2 runs (20 atoms, spin-polarised): 71 s (392 k-points) and 1.8 min (900 k-points) on 16 vCPUs."]}}